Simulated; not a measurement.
{"material": "amorphous B₇₂N₁₆C₁₂ at 2.865 g/cm³", "family": "covalent amorphous films", "design": {"base": "B", "second": "C", "second_percent": 12, "third": "N", "third_percent": 16, "fourth": null, "fourth_percent": 0, "packing": 99}, "nominal_atomic_percent": {"B": 72.0, "C": 12.0, "N": 16.0}, "method": "One cell of this glass, which learned potentials quenched from the melt and DFT then relaxed. One cell's values scatter about the glass's. Springs hindered gas molecules from forming while it was hot, and where there is Si they also hinder any O from bonding to C or H. The density is an input. So fast a quench leaves far more dangling bonds than a real film has, and the composition may really crystallise or unmix. VASP then calculated the cells in r²SCAN+rVV10 at one k-point, without spin. A cell counts as relaxed if no force is over 0.15 eV/Å. A learned potential proposes how the ions follow a strain or a field, and directions in which it slides are pinned. That can leave one cell's modulus a fifth too high. The moduli are Voigt's averages, an upper bound. Neighbours are counted within 0.4 Å of the sum of their covalent radii but not across four-membered rings, and their means are over the atoms other than hydrogen. The mean bond length averages each kind of bond's median, and leaves out bonds to hydrogen. The formation energy is from the elements' crystals and molecules, whose runs had their own cutoff and k-meshes, with no correction. The electrons' responses are plain r²SCAN's. The spectrum is of independent electrons on a finer mesh, with the empty bands raised by HSE06's shift. The index is at 633 nm, from ε∞ in a finite field, with that spectrum's dispersion. A defect's absorption can pull a cell's index below √ε∞.", "check_against_measurements": {"summary": "Against measurements on deposited films, at their measured densities, this method's mean error, and its root-mean-square error in a change, were: Young's modulus 15% high and 31% (9 cases, and 4 with no value); index 31% high and 76% (10 cases, and 7 with no value); dielectric constant κ 4% low and 23% (13 cases, and 1 with no value). Over amorphous materials of all sorts, they were 1% high and 2% for 50 bond lengths, and 1% high and 13% for 53 coordination numbers. The index did no better than predicting no change. No formation energy or thermal conductivity was compared.", "properties": {"Young's modulus": {"bar": "missed, with an error in a change of 31%, against a bar of 22% and 143% for predicting no change", "least_change_taken_as_resolved": "37%"}, "dielectric constant κ": {"bar": "missed, with an error in a change of 23%, against a bar of 15% and 40% for predicting no change", "least_change_taken_as_resolved": "27%"}, "mean bond length": {"bar": "missed, with an error in a change of 2.7% among films, against a bar of 2% and 22% for predicting no change", "least_change_taken_as_resolved": "4%"}, "mean coordination number": {"bar": "missed, with an error in a change of 13% (15% among films), against a bar of 10% and 69% for predicting no change", "least_change_taken_as_resolved": "17%"}}, "failed": {"refractive index": "an error in a change of 76%, against a bar of 3.5% and 18% for predicting no change"}}, "doubts": ["Its gap in r²SCAN is under 0.25 eV on the spectrum's finer mesh, and defect levels often inflate such a cell's ε∞, which here is 19.2."], "atoms_in_the_cell": {"B": 72, "C": 12, "N": 16}, "density_g_per_cm3": 2.865, "youngs_modulus_gpa": 495.985, "mean_coordination": 4.94, "mean_bond_length_angstrom": 1.681, "formation_energy_ev_per_atom": -0.085, "pressure_gpa": 11.99, "bulk_modulus_gpa": 292.948, "shear_modulus_gpa": 203.636, "electronic_dielectric_constant": 19.228, "hse06_gap_between_levels_at_gamma_ev": 0.863, "failures": [], "structure_from_the_learned_potential": {"cubic_cell_side_angstrom": 8.727, "positions_angstrom": {"B": [[3.053, 0.835, 3.802], [5.804, 0.102, 8.256], [2.073, 4.662, 5.465], [1.715, 3.715, 3.993], [3.211, 7.731, 0.416], [5.825, 3.453, 6.845], [4.856, 3.493, 2.977], [7.262, 4.011, 3.966], [7.931, 4.431, 5.621], [3.088, 3.686, 3.003], [6.639, 2.101, 6.08], [3.932, 4.265, 0.198], [5.26, 7.25, 7.8], [0.407, 4.305, 2.397], [5.449, 1.028, 5.382], [3.77, 1.122, 2.098], [8.183, 1.82, 6.61], [3.306, 2.058, 6.849], [6.542, 1.207, 1.707], [0.79, 2.351, 4.054], [3.852, 2.255, 3.383], [3.087, 7.836, 6.461], [6.978, 0.103, 3.983], [0.977, 4.509, 7.041], [7.972, 2.362, 3.392], [8.135, 2.719, 5.127], [7.142, 5.553, 7.987], [2.982, 7.692, 3.891], [1.444, 0.829, 4.156], [4.043, 0.603, 6.395], [8.569, 5.538, 4.456], [0.767, 2.82, 7.524], [2.667, 3.522, 1.255], [2.495, 1.709, 0.988], [1.915, 6.574, 2.961], [5.384, 2.93, 5.256], [4.13, 3.454, 6.325], [1.26, 0.429, 7.279], [4.271, 8.521, 3.137], [3.971, 4.531, 1.948], [6.841, 7.21, 1.388], [1.161, 8.05, 3.532], [0.843, 1.545, 5.596], [8.463, 7.754, 8.611], [4.533, 2.963, 7.946], [4.562, 8.475, 1.445], [8.431, 1.795, 8.64], [5.94, 5.751, 5.828], [0.384, 0.881, 2.699], [7.01, 3.642, 1.099], [1.835, 5.483, 0.562], [2.527, 5.085, 3.854], [5.156, 5.386, 0.79], [0.883, 1.143, 1.113], [0.778, 6.582, 6.907], [6.04, 1.91, 8.075], [5.165, 2.102, 2.146], [0.665, 8.423, 5.212], [5.542, 6.068, 3.19], [0.235, 4.033, 8.63], [4.333, 1.209, 8.054], [3.23, 5.545, 7.657], [3.714, 5.65, 5.042], [5.29, 3.656, 1.274], [0.76, 7.547, 1.926], [1.213, 2.676, 0.51], [4.92, 7.889, 5.414], [6.838, 0.698, 6.919], [7.209, 7.745, 6.425], [3.693, 7.093, 2.112], [7.658, 6.827, 3.972], [3.976, 1.9, 5.218]], "C": [[3.468, 0.578, 0.505], [0.437, 0.348, 8.553], [1.792, 1.827, 6.84], [2.162, 6.836, 1.344], [5.236, 5.399, 4.528], [7.864, 8.056, 4.984], [0.599, 5.375, 5.848], [0.954, 5.254, 3.41], [6.722, 4.768, 6.658], [1.21, 4.155, 1.129], [5.714, 4.004, 4.138], [5.486, 8.669, 4.175]], "N": [[8.073, 6.905, 7.48], [6.053, 6.3, 0.091], [1.672, 5.623, 7.836], [1.495, 7.894, 6.466], [7.08, 2.134, 0.499], [3.564, 7.152, 5.178], [3.396, 4.774, 6.287], [6.71, 6.712, 2.818], [3.685, 7.045, 7.791], [5.789, 7.115, 6.356], [7.554, 0.975, 2.903], [4.541, 5.897, 2.08], [6.051, 8.595, 1.076], [7.716, 4.554, 0.175], [7.803, 3.654, 2.564], [8.315, 7.224, 1.183]]}}, "structure_relaxed_by_dft": {"cubic_cell_side_angstrom": 8.727, "positions_angstrom": {"B": [[3.109, 0.839, 3.807], [5.744, 0.119, 8.244], [2.116, 4.677, 5.46], [1.738, 3.679, 3.99], [3.191, 7.743, 0.423], [5.84, 3.43, 6.815], [4.892, 3.513, 2.95], [7.279, 4.041, 3.968], [7.944, 4.387, 5.623], [3.088, 3.653, 2.977], [6.658, 2.073, 6.049], [3.92, 4.268, 0.169], [5.27, 7.253, 7.798], [0.4, 4.33, 2.362], [5.474, 0.978, 5.396], [3.812, 1.125, 2.107], [8.208, 1.814, 6.562], [3.329, 2.053, 6.871], [6.54, 1.212, 1.688], [0.805, 2.333, 4.04], [3.944, 2.235, 3.368], [3.121, 7.84, 6.509], [7.006, 0.165, 3.954], [0.961, 4.516, 7.052], [7.991, 2.396, 3.37], [8.091, 2.726, 5.091], [7.14, 5.535, 7.96], [2.944, 7.694, 3.952], [1.496, 0.791, 4.167], [4.069, 0.592, 6.427], [8.527, 5.484, 4.442], [0.698, 2.804, 7.536], [2.698, 3.526, 1.236], [2.495, 1.755, 1.011], [1.817, 6.623, 2.996], [5.381, 2.914, 5.216], [4.156, 3.431, 6.313], [1.266, 0.463, 7.316], [4.286, 8.5, 3.159], [3.968, 4.537, 1.916], [6.826, 7.186, 1.374], [0.842, 8.005, 3.648], [0.928, 1.548, 5.598], [8.436, 7.755, 8.594], [4.55, 2.971, 7.968], [4.568, 8.477, 1.464], [8.423, 1.786, 8.697], [5.942, 5.742, 5.816], [0.402, 0.854, 2.723], [7.008, 3.662, 1.106], [1.681, 5.583, 0.596], [2.547, 5.021, 3.865], [5.162, 5.385, 0.787], [0.909, 1.105, 1.112], [0.786, 6.58, 6.904], [6.05, 1.918, 8.063], [5.182, 2.109, 2.142], [0.705, 8.554, 5.384], [5.521, 6.072, 3.19], [0.251, 4.023, 8.65], [4.316, 1.24, 8.088], [3.248, 5.503, 7.708], [3.712, 5.64, 5.048], [5.28, 3.651, 1.23], [0.693, 7.657, 1.929], [1.171, 2.673, 0.549], [4.965, 7.845, 5.38], [6.8, 0.642, 6.844], [7.253, 7.733, 6.419], [3.644, 7.09, 2.105], [7.68, 6.783, 3.939], [3.991, 1.884, 5.222]], "C": [[3.462, 0.572, 0.539], [0.36, 0.374, 8.517], [1.819, 1.876, 6.874], [2.102, 6.91, 1.375], [5.214, 5.399, 4.534], [7.985, 8.063, 4.848], [0.614, 5.361, 5.845], [0.957, 5.257, 3.398], [6.728, 4.751, 6.64], [1.236, 4.187, 1.14], [5.715, 4.027, 4.129], [5.531, 8.632, 4.167]], "N": [[8.083, 6.903, 7.448], [6.057, 6.29, 0.078], [1.637, 5.632, 7.868], [1.532, 7.907, 6.523], [7.074, 2.136, 0.492], [3.57, 7.153, 5.201], [3.384, 4.759, 6.311], [6.716, 6.657, 2.8], [3.679, 7.02, 7.805], [5.82, 7.094, 6.336], [7.561, 1.016, 2.856], [4.518, 5.919, 2.086], [6.047, 8.577, 1.068], [7.748, 4.579, 0.188], [7.809, 3.676, 2.541], [8.303, 7.216, 1.158]]}}, "run_times": ["melt and quenches on learned NEPs in LAMMPS, and an anneal on PET-MAD-S 1.6, 6 runs (100 atoms): 4,735 to 6,529 s each on 4 vCPUs (AMD EPYC).", "r²SCAN+rVV10 relaxation in VASP, 6 runs (100 atoms): 410 to 788 s each on 16 vCPUs (AMD EPYC, Intel Xeon).", "r²SCAN response to a field in VASP, 3 runs (100 atoms): 502 to 884 s each on 16 vCPUs (AMD EPYC, Intel Xeon).", "r²SCAN+rVV10 force constants in VASP, 3 runs (100 atoms): 378 to 460 s each on 16 vCPUs (AMD EPYC, Intel Xeon).", "r²SCAN+rVV10 elastic constants in VASP, 6 runs (100 atoms): 455 to 1,222 s each on 16 vCPUs (AMD EPYC, Intel Xeon).", "HSE06 levels in VASP, 4 runs (100 atoms): 39 to 64 s each on 16 vCPUs (AMD EPYC, Intel Xeon).", "r²SCAN optical spectrum in VASP, 4 runs (100 atoms): 203 to 248 s each on 16 vCPUs (AMD EPYC, Intel Xeon).", "r²SCAN response to a field in VASP, with no result: 2,645 s on 16 vCPUs (AMD EPYC)."]}